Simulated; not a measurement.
{"formula": "Mg5Ag4Sn", "space_group": "P4/mmm", "property": "orbital make-up of the electronic states", "method": {"name": "r²SCAN, with Löwdin's projections of the states", "program": "our DFT code", "known_error": "In our tests on 61 crystals, our DFT code and VASP agreed within 0.05 eV on a centre and 1 point on a share nine times in ten, but another choice of orbitals often changes a share by 10 to 60% of itself, and typically moves a centre by 0.1 eV, or by 0.3 for an early metal's d and 0.7 for a metal's p."}, "notes": ["Our DFT code projects the states on free atoms' orbitals, made orthogonal by Löwdin's method, and our own script averages over energy, so counts and shares are approximate.", "A shell's centre is the mean energy of the middle 80% of its filled states, over all its element's atoms, and its marks are the means around their 10% and 90% points. Its count includes its share of the bonds, so a formally empty shell has one too.", "Energies are from the Fermi level, and states are counted down to −12 eV, or −17 for Sn 5s and Sn 5p. A shell may have gaps between its marks, so its centre is a mean and needn't be a level. Weight in a distant band can pull a mark far out, and the centre too.", "Densities of states are of both spins, and are converged to about 5%, except beside narrow peaks and in dips. Those at the Fermi level are averaged over about 0.1 eV, so beside a steep edge they take in its tail.", "These states are calculated without spin–orbit coupling, which would split Sn 5p."], "caution": "Some of these results are doubtful; see the notes after them.", "structure": {"cell": {"a": 3.331, "c": 17.251}, "sites": [["Mg", "1a", 0, 0, 0], ["Mg", "2g", 0, 0, 0.1889], ["Mg", "2g", 0, 0, 0.378], ["Ag", "2h", 0.5, 0.5, 0.0948], ["Ag", "2h", 0.5, 0.5, 0.2827], ["Sn", "1d", 0.5, 0.5, 0.5]], "relaxed_in": "r²SCAN", "starting_structure": "a calculated one from the Alexandria database"}, "values": {"filled_shells": {"Ag 4d": {"electrons_per_atom": 9.9, "centre_eV": -5.41, "lower_mark_eV": -6.0, "upper_mark_eV": -4.7}, "Sn 5s": {"electrons_per_atom": 1.8, "centre_eV": -7.24, "lower_mark_eV": -9.9, "upper_mark_eV": -2.1}, "Sn 5p": {"electrons_per_atom": 3.5, "centre_eV": -3.11, "lower_mark_eV": -6.9, "upper_mark_eV": -0.7}}, "states_at_the_fermi_level_per_eV_per_atom": 0.27, "mean_states_per_eV_per_atom_in_ranges_from_the_fermi_level": {"−1.5 to 0 eV": 0.3, "−0.3 to 0 eV": 0.28, "0 to 0.3 eV": 0.27, "0 to 1.5 eV": 0.3}, "shares_at_the_fermi_level_percent": {"Sn 5p": 14, "Ag 4d": 4, "Sn 5s": 3, "the rest": 80}, "states_at_the_fermi_level_per_eV_per_atom_of_its_element": {"Ag 4d": 0.024, "Sn 5s": 0.072, "Sn 5p": 0.37}}, "ground_state": {"method": "r²SCAN", "program": "our DFT code", "energy_above_hull_meV_per_atom": 34, "magnetic_order": "none"}, "notes_on_the_results": {"notes": ["Within 1.5 eV of the Fermi level the density of states, per eV and atom and averaged over about 0.1 eV, is highest (0.35) at +0.85 eV. Within 1.5 eV of the Fermi level it is lowest (0.27) at +0.20 eV.", "The rest of the states lies in shells that aren't named, such as most elements' outer s, or in no orbital, as between the atoms. At the Fermi level it is so large that the named shells are a poor description. Most metals' empty p shells aren't projected on, so their neighbours' counts and shares take in part of that weight."]}, "run_times": {"this_property": ["Our DFT code, r²SCAN single point with density of states (10 atoms, 363 k-points, 1,600-point k-mesh for the density of states): 17 s on 16 vCPUs (AMD EPYC)."]}}